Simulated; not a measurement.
{"formula": "C14H14IN3O3S", "space_group": "P-1", "property": "refractive index and optical absorption", "method": {"name": "r²SCAN+rVV10 by independent particles, moved to HSE06's gap, without excitons, local fields, phonons or spin–orbit coupling", "program": "dft", "known_error": "In our tests on three crystals of molecules or rare-gas atoms the refractive index was 6 to 9% too high, partly because their relaxed cells are denser than the measured ones."}, "notes": ["Local fields, which are strong in a molecule or a molecular ion, would lower the index most along its bonds, and can halve the birefringence, though they hardly changed a carbonate's. If p, d or f levels of I form a band edge, spin–orbit coupling mixes them, which can brighten a weak or forbidden transition, though not one that parity forbids, and can shrink the spread between polarisations.", "The onsets rest on HSE06's gap, which is too narrow in such crystals, and leave out excitons, which lower a real edge and so take back much of that error, or reverse it. In our two tests, that gap lay 0.3 and 0.4 eV above the measured edge of absorption.", "Coordinates of k are in the reciprocal axes of the conventional cell.", "The remaining notes are on the crystal's structure and ground state.", "In a crystal of molecules, the gap in r²SCAN+rVV10 was typically 35 to 45% narrower than by G₀W₀ in our tests."], "caution": "Some of these results are doubtful; see the notes after them.", "values": {"refractive_index_at_long_wavelengths": 1.83, "electronic_permittivity": 3.35, "refractive_index_at_589_nm": 1.89, "refractive_index_at_589_nm_by_polarisation": {"at 29° from a": 1.69, "at 34° from c": 1.81, "at 41° from b": 2.14}, "birefringence_at_long_wavelengths": 0.388, "birefringence_at_589_nm": 0.451, "abbe_number": 20, "onset_of_direct_absorption_at_1_per_μm_eV": 4.23, "onset_above_band_gap_eV": 0.62, "onset_of_direct_absorption_at_10_per_μm_eV": 4.34, "direct_absorption_at_589_nm_per_μm": 0, "efficiency_of_an_ideal_solar_cell_0.5_μm_thick_by_direct_absorption_percent": 0.3}, "structure": {"cell": {"a": 7.672, "b": 7.934, "c": 12.562, "alpha": 77.8, "beta": 88.14, "gamma": 84.48}, "sites": [["C", "2i", 0.0272, 0.4159, 0.3072], ["C", "2i", 0.0565, 0.2808, 0.3971], ["C", "2i", 0.0963, 0.7244, 0.2145], ["C", "2i", 0.1066, 0.5667, 0.3037], ["C", "2i", 0.1627, 0.2973, 0.4817], ["C", "2i", 0.2119, 0.581, 0.3884], ["C", "2i", 0.2222, 0.4825, 0.0115], ["C", "2i", 0.2322, 0.6381, 0.9404], ["C", "2i", 0.2423, 0.4489, 0.479], ["C", "2i", 0.2495, 0.9543, 0.7871], ["C", "2i", 0.332, 0.6452, 0.8429], ["C", "2i", 0.3956, 0.3354, 0.9002], ["C", "2i", 0.4143, 0.4855, 0.8251], ["C", "2i", 0.4443, 0.795, 0.6695], ["H", "2i", -0.002, 0.1606, 0.4022], ["H", "2i", 0.0544, 0.5946, 0.7594], ["H", "2i", 0.109, 0.9558, 0.7734], ["H", "2i", 0.1456, 0.4749, 0.0859], ["H", "2i", 0.1611, 0.7511, 0.9614], ["H", "2i", 0.185, 0.1896, 0.5505], ["H", "2i", 0.3021, 0.0626, 0.7319], ["H", "2i", 0.2659, 0.971, 0.8701], ["H", "2i", 0.3254, 0.4595, 0.5449], ["H", "2i", 0.3885, 0.7165, 0.6196], ["H", "2i", 0.4424, 0.927, 0.6228], ["H", "2i", 0.456, 0.2121, 0.8871], ["H", "2i", 0.4192, 0.2542, 0.3131], ["H", "2i", 0.4889, 0.4773, 0.7517], ["O", "2i", 0.0087, 0.7438, 0.1327], ["O", "2i", 0.2233, 0.8958, 0.4289], ["O", "2i", 0.4823, 0.769, 0.3448], ["N", "2i", 0.2005, 0.8442, 0.2366], ["N", "2i", 0.3028, 0.333, 0.9931], ["N", "2i", 0.3443, 0.7943, 0.7698], ["S", "2i", 0.2935, 0.7865, 0.3565], ["I", "2i", 0.2559, 0.09, 0.1118]], "relaxed_in": "r²SCAN+rVV10", "starting_structure": "a measured one from the Crystallography Open Database"}, "ground_state": {"method": "r²SCAN+rVV10", "program": "dft", "energy_above_hull_meV_per_atom": 273, "magnetic_order": "none"}, "notes_on_the_results": {"notes": ["Every transition is moved up by 0.81 eV, which makes the least direct gap 3.60 eV, as in HSE06. That is also its band gap.", "The transition across r²SCAN+rVV10's least direct gap, at the zone-boundary point k = (0.5, 0, 0), is forbidden or nearly so: its Kane energy 2|p|²/m is under 0.01 eV. The first transition at that point whose mean Kane energy is 1 eV or more lies 1.08 eV higher.", "Direct absorption that is under 1 per μm, but can still matter in a thick piece, begins at the least direct gap of 3.60 eV.", "Some polarisation reaches 1 per μm at 3.76 eV, but from 3.87 to 4.13 eV none does, and only at 4.39 eV do they all. The first polarisation lies at 27° from b and the last at 28° from a, 71° apart. In between, the strongest absorption falls back to 0.00 per μm, at 4.04 eV.", "Up to 11 eV, the mean ε₂, smoothed by 0.1 eV, has 5 peaks, of which the lowest in energy and the most prominent are 2.8 at 4.5 eV, 4.5 at 5.3 eV, 5.8 at 6.5 eV and 1.6 at 7.2 eV.", "A weaker band lies below the main absorption, and the onset at 1 per μm may be either's."]}, "run_times": {"this_property": ["HSE06 single point with band energies (72 atoms, 12 k-points, bands at 6 k-points): 31 s on 32 vCPUs (AMD EPYC).", "r²SCAN+rVV10 single point with independent-particle optics (72 atoms, 24 k-points, 303 bands, k·p interpolation between the k-points): 46 s on 16 vCPUs (AMD EPYC).", "r²SCAN+rVV10 single point with independent-particle optics (72 atoms, 24 k-points, 1 k-point for the optics, 102 empty bands): 27 s on 16 vCPUs (AMD EPYC).", "Together these used 36 vCPU-minutes."]}}